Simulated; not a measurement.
{"formula": "MnPd8Ge2", "space_group": "Cm", "property": "electric field gradients and quadrupole couplings", "method": {"name": "r²SCAN", "program": "our DFT code", "known_error": "In our tests on 74 crystals, none a known magnet or with a U, 83 quadrupole couplings lay typically 10% from the measured ones, but small ones can be far off, and in four salts with nearly degenerate d orbitals Fe's Mössbauer splittings were mostly 1.6 to 3 times too large."}, "notes": ["The gradients are for atoms at rest. Vzz is the tensor's principal value of largest size. A coupling is the size of eQVzz/h, for the isotope's tabulated quadrupole moment Q (Stone, IAEA, INDC(NDS)-0833, 2021). A site's number counts its element's sites in the structure's order.", "The gradients are those of the magnetic state, whose order, uneven filling of the orbitals or slight distortion can give a site a gradient or an asymmetry that the structure's symmetry forbids. Where it makes a site's atoms differ, the largest is given. An NQR line leaves out the hyperfine field of that order, which would split it.", "The remaining notes are on the crystal's structure and ground state.", "r²SCAN can give a metal moments that are too large, or that the real one lacks, and can choose the wrong order."], "caution": "Some of these results are doubtful; see the notes after them.", "structure": {"cell": {"a": 6.934, "b": 12.867, "c": 4.653, "beta": 126.01}, "sites": [["Mn", "2a", 0, 0, 0], ["Pd", "2a", 0.3569, 0, 0.6948], ["Pd", "2a", 0.5838, 0, 0.4024], ["Pd", "4b", 0.246, 0.3077, 0.7658], ["Pd", "4b", 0.2593, 0.1719, 0.2526], ["Pd", "4b", 0.4674, 0.3827, 0.4727], ["Ge", "4b", 0.0284, 0.3392, 0.0457]], "relaxed_in": "r²SCAN", "starting_structure": "a calculated one from the Alexandria database"}, "values": {"sites": {"Mn": {"Vzz_1e21_V_per_m2": 4.17, "asymmetry": 0.17, "Vzz_axis": "at 68° to its shortest bond (to Pd)", "isotope": "55Mn", "quadrupole_coupling_size_MHz": 33.2, "highest_NQR_line_MHz": 9.92}, "Pd1": {"Vzz_1e21_V_per_m2": -2.58, "asymmetry": 0.31, "isotope": "105Pd", "quadrupole_coupling_size_MHz": 41.2, "highest_NQR_line_MHz": 12.1}, "Pd2": {"Vzz_1e21_V_per_m2": 3.54, "asymmetry": 0.08, "isotope": "105Pd", "quadrupole_coupling_size_MHz": 56.6, "highest_NQR_line_MHz": 17.0}, "Pd3": {"Vzz_1e21_V_per_m2": 4.08, "asymmetry": 0.25, "isotope": "105Pd", "quadrupole_coupling_size_MHz": 65.1, "highest_NQR_line_MHz": 19.3}, "Pd4": {"Vzz_1e21_V_per_m2": 3.47, "asymmetry": 0.56, "isotope": "105Pd", "quadrupole_coupling_size_MHz": 55.3, "highest_NQR_line_MHz": 15.8}, "Pd5": {"Vzz_1e21_V_per_m2": 3.78, "asymmetry": 0.23, "isotope": "105Pd", "quadrupole_coupling_size_MHz": 60.4, "highest_NQR_line_MHz": 17.9}, "Ge": {"Vzz_1e21_V_per_m2": -3.3, "asymmetry": 0.89, "isotope": "73Ge", "quadrupole_coupling_size_MHz": 15.6, "highest_NQR_line_MHz": 2.43}}}, "ground_state": {"method": "r²SCAN", "program": "our DFT code", "energy_above_hull_meV_per_atom": 58, "magnetic_order": "antiferromagnetic", "kind_of_order_is_decided_in_this_method": false}, "notes_on_the_results": {"notes": ["By Löwdin's projections, Mn's d orbitals hold 5.39 electrons, and dxy + dx²−y² − (dxz + dyz)/2 − dz² is +0.05, with z along the axis of Vzz. These counts move charge from anions to cations, so they compare only between sites with like neighbours, and to about 0.03 electron. A positive imbalance makes Vzz more positive, but uneven p orbitals, which aren't counted, often outweigh it.", "The gradient at Pd1, Pd2, Pd3, Pd4 and Pd5 is what is left of large parts that cancel. In our repeats of gradients over 0.3 × 10²¹ V/m² that passed our other checks, our DFT code's and VASP's sizes differed by over a quarter at 3 of 36 sites of Pd and 12 of 55 of Pt.", "At Pd1, Pd2, Pd3, Pd4, Pd5 and Ge, a coarser mesh of k-points may change the gradient by up to a quarter, or by 0.04 × 10²¹ V/m² where it is small.", "Where the asymmetry is near 1, Vzz's sign and axis say little.", "The remaining notes are on the crystal's structure and ground state.", "The magnetic order is undecided, since the lowest states are too close to rank with confidence."]}, "run_times": {"this_property": ["Our DFT code, r²SCAN single point with electric field gradients, 2 runs (22 atoms, spin-polarised): 2.7 min (252 k-points) and 21 min (576 k-points) on 16 vCPUs.", "Our DFT code, r²SCAN single point (22 atoms, 264 k-points, spin-polarised): 12 min on 16 vCPUs (Intel Xeon).", "Together these used 9.6 vCPU-hours."]}}